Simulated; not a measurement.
{"property": "adsorption energy beyond DFT", "adsorbate": "SiMe3(NMe2)", "adsorbate_name": "(dimethylamino)trimethylsilane", "adsorbate_formula": "C5H15NSi", "surface": "bare cubic TaN(100), distorted", "series": ["Adsorption of trimethylsilyl compounds, Me3SiX, on bare cubic TaN(100), distorted, changing the group X", "Adsorption of SiMe3(NMe2) on the bare (100) faces of cubic nitrides and carbides, changing the compound"], "definition": "The energy of the slab with one adsorbate, less those of the relaxed clean slab and the free adsorbate, so that a negative one means binding. It has no zero-point, thermal or spin–orbit term.", "slab": "The slab was cut from the bulk crystal, with 3 atomic layers. The lowest is held at the bulk's places. The best arrangements from annealing with the learned potential PET-MAD-S were at most 0.01 eV lower in DFT. Its cell has 48 Ta and 48 N, and one adsorbate on one side, which is 0.65 per nm².", "structures": "A value beyond DFT is from single points on r²SCAN+rVV10's lattice and structures, and not at its own minimum. The structure with the adsorbate is the lowest found in which it stays whole, from poses that learned potentials proposed. Its N is bonded to 1 Ta of the surface.", "methods": {"RPA": "Exact exchange and the RPA's correlation on PBEsol's orbitals, with PAW, cutoffs of 570 eV for the orbitals and 200 eV for the response, and the DFT code's own corrections for that cutoff and for the mesh. It takes the whole slab, without spin, in a cell 24 Å high, with a shifted 2×2 mesh, and the free adsorbate in a box. The slab has Fermi–Dirac smearing of 0.1 eV.", "the functionals": "Plane-wave PAW DFT, with a dipole correction and Gaussian smearing of 0.2 eV, extrapolated to none. r²SCAN+rVV10 relaxed the slabs at a cutoff of 570 eV with a Γ-centred 3×3 mesh. rev-vdW-DF2 and vdW-DF2 each relaxed the lowest structure and its references again, with no search of its own (so a looser form may be lower in it) and with the slab scaled to its own lattice, at 510 eV (570 for vdW-DF2). The free adsorbate is in a box, at Γ with 0.01 eV of smearing, relaxed from a conformer that the learned potential OrbMol chose. The DFT code's cutoffs are the middle of a smooth edge, and its single points have its search for lower electronic states. The slab's runs have no spin."}, "known_errors": {"beyond DFT": "This sort of face and adsorbate is unchecked against measurements. In tests of convergence alone, a finer mesh or a higher response cutoff moved the RPA by 0.01 eV (1%) on average.", "the functionals": "Against 5 measured energies of small molecules on RuO₂, IrO₂ and TiN, r²SCAN+rVV10 failed our check. It missed them by 0.47 eV on average (41% of their mean), mostly binding too strongly. The other methods' errors in the energies were 31% in rev-vdW-DF2, 17% in vdW-DF2 and 36% in RPBE. None of those adsorbates had Si. Against the RPA on its own structures, on Cu, Ru, Mo and TiN, r²SCAN+rVV10 bound molecules more strongly by 0.42 eV on average (44%, in 38 cases), and atoms and radicals by 0.45 eV (12%, in 17). rev-vdW-DF2 did so by 21% and 13%. In 70 random cases, two searches that were at least as thorough as this one differed by over 0.05 eV in five (by up to 1.2 eV, or about 50%), and in a sixth only one of them found a minimum with the molecule whole. So a lower structure is missed in a few per cent or more. In 25 cases, 1.3 to 2 times the area moved the energy by 0.02 eV on average (1%), and 0.19 at most. On ten metallic faces two more held layers moved CO's and O's energies by 0.06 eV on average (2%), and by 0.13 at most. "}, "notes": ["Real cubic TaN has vacancies. This perfect, thin slab distorts, which lifts one top N in four and lowers the energy by about 0.17 eV for each top Ta. That pattern is this cell's, not a measured one, and an adsorbate can change it.", "The energies here count from a higher, metastable form.", "In r²SCAN+rVV10 the search also met a lower product of a reaction, so the whole adsorbate is at best metastable."], "adsorption_energy_eV": {"RPA": -1.07, "r²SCAN+rVV10": -1.42, "rev-vdW-DF2": -1.14, "vdW-DF2": -0.76}, "agreement": "All the methods agree on the sign.", "structure": {"about": "In Å, from the slab's nearest atom, with z along the outward normal.", "cell_ang": [[12.409, 0.0, 0.0], [0.0, 12.409, 0.0], [0.0, 0.0, 26.0]], "adsorbate": ["Si -1.97 0.71 3.45", "C -0.23 0.23 2.93", "H 0.29 1.03 2.40", "H 0.39 -0.01 3.80", "H -0.24 -0.69 2.33", "C -2.45 2.51 3.25", "H -1.61 3.13 2.92", "H -2.82 2.92 4.20", "H -3.26 2.63 2.52", "C -2.09 0.30 5.27", "H -3.09 0.43 5.69", "H -1.44 1.00 5.81", "H -1.75 -0.71 5.51", "C -2.98 -1.74 2.98", "N -3.16 -0.33 2.54", "C -4.54 0.05 2.95", "H -1.96 -2.07 2.78", "H -3.68 -2.37 2.42", "H -3.20 -1.86 4.04", "H -4.66 -0.01 4.04", "H -5.25 -0.66 2.51", "H -4.78 1.06 2.61"], "nearest_atoms_of_the_slab": ["Ta 0.00 0.00 0.00", "Ta -2.97 -0.15 0.09", "N -4.57 -1.70 0.17", "N -4.61 1.45 0.12", "N -1.41 -1.69 0.32", "Ta -2.96 3.07 -0.02", "N 1.64 1.46 0.15", "Ta -2.90 -3.31 0.00", "N -1.56 1.48 0.41", "Ta -6.27 -0.18 0.00", "N -1.43 4.56 0.40", "N 1.64 -1.66 0.14", "Ta -0.01 2.94 -0.01", "N -7.66 -1.66 0.73", "N -4.55 4.57 0.21", "N -1.49 -4.76 0.75", "N -4.62 -4.77 0.14", "Ta -0.05 -3.34 0.03", "Ta -6.26 3.08 0.02", "Ta -6.25 -3.13 0.01", "N -7.71 1.45 0.33"]}, "run_times": ["the RPA on PBEsol's orbitals, in the DFT code, 2 runs (96 to 118 atoms): 687 to 4,804 s each on one H200.", "the RPA on PBEsol's orbitals, for the free adsorbate, in the DFT code (22 atoms): 42 s on one H200."]}